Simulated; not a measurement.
{"formula": "Mg(ClO4)2", "space_group": "P2_1/c", "property": "electric field gradients and quadrupole couplings", "method": {"name": "r²SCAN", "program": "dft", "known_error": "In our tests on 74 crystals, 83 quadrupole couplings of various elements lay typically 10% from the measured ones, and within 25% four times in five, though small ones can be far off."}, "notes": ["The gradients are for atoms at rest. Vzz is the tensor's principal value of largest size. A coupling is the size of eQVzz/h, for the isotope's tabulated quadrupole moment Q (Stone, IAEA, INDC(NDS)-0833, 2021). A site's number counts its element's sites in the structure's order.", "The remaining notes are on the crystal's structure and ground state.", "The gap in r²SCAN is typically 20 to 30% too narrow, by our tests."], "caution": "Some of these results are doubtful; see the notes after them.", "structure": {"cell": {"a": 4.874, "b": 8.482, "c": 7.865, "beta": 119.54}, "sites": [["Mg", "2a", 0, 0, 0], ["Cl", "4e", 0.308, 0.1705, 0.7491], ["O", "4e", 0.0621, 0.1199, 0.7906], ["O", "4e", 0.2765, 0.1606, 0.2158], ["O", "4e", 0.2882, 0.09, 0.5865], ["O", "4e", 0.388, 0.6441, 0.5749]], "relaxed_in": "r²SCAN", "starting_structure": "a measured one from the Crystallography Open Database"}, "values": {"sites": {"Mg": {"Vzz_1e21_V_per_m2": 0.25, "asymmetry": 0.89, "isotope": "25Mg", "quadrupole_coupling_size_MHz": 1.18, "highest_NQR_line_MHz": 0.318}, "Cl": {"Vzz_1e21_V_per_m2": -2.45, "asymmetry": 0.53, "Vzz_axis": "towards a neighbouring O", "isotope": "35Cl", "quadrupole_coupling_size_MHz": 4.84, "highest_NQR_line_MHz": 2.53}, "O1": {"Vzz_1e21_V_per_m2": 20.1, "asymmetry": 0.08, "isotope": "17O", "quadrupole_coupling_size_MHz": 12.5, "highest_NQR_line_MHz": 3.74}, "O2": {"Vzz_1e21_V_per_m2": 20.2, "asymmetry": 0.08, "isotope": "17O", "quadrupole_coupling_size_MHz": 12.5, "highest_NQR_line_MHz": 3.74}, "O3": {"Vzz_1e21_V_per_m2": 18.4, "asymmetry": 0.03, "isotope": "17O", "quadrupole_coupling_size_MHz": 11.4, "highest_NQR_line_MHz": 3.42}, "O4": {"Vzz_1e21_V_per_m2": 20.3, "asymmetry": 0.05, "isotope": "17O", "quadrupole_coupling_size_MHz": 12.6, "highest_NQR_line_MHz": 3.77}}}, "ground_state": {"method": "r²SCAN", "program": "dft", "energy_above_hull_meV_per_atom": 83, "magnetic_order": "none"}, "notes_on_the_results": {"notes": ["By Löwdin's projections, Cl's p orbital along the axis of Vzz holds 0.98 electrons, and the two across it 1.01 each on average. These counts move charge from anions to cations, so they compare only between sites with like neighbours, and to about 0.03 electron. In our tests an imbalance of under 0.2 electron followed the gradient poorly.", "Where the asymmetry is near 1, Vzz's sign and axis say little."]}, "run_times": {"this_property": ["r²SCAN single point with electric field gradients (22 atoms, 144 k-points): 7 s on 16 vCPUs (AMD EPYC).", "r²SCAN single point (22 atoms, 144 k-points): 11 s on 16 vCPUs (AMD EPYC).", "Together these used 4.8 vCPU-minutes."]}}